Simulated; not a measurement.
{"formula": "Ba3UZr2O9", "space_group": "P-3m1", "property": "band gap", "method": {"name": "HSE06, without phonons or spin–orbit coupling", "program": "dft", "known_error": "We have no test on such magnets, and in our tests on four magnetic dioxides of actinides HSE06 missed the measured gap by 0.3 eV on average."}, "notes": ["Spin–orbit coupling, which is left out, splits a partly filled f shell, and may change this gap markedly.", "The remaining notes are on the crystal's structure and ground state.", "The ground state's moments on uranium are the spins alone, without the orbital moments that spin–orbit coupling brings. The real moments on uranium, and their order, may be quite different, or they may vanish.", "r²SCAN+U can choose the wrong magnetic order, or give one to a crystal that really has none."], "caution": "The crystal's structure or ground state is in some doubt; see the notes after the results.", "structure": {"cell": {"a": 6.05, "c": 7.478}, "sites": [["Ba", "1a", 0, 0, 0], ["Ba", "2d", "1/3", "2/3", 0.3236], ["U", "1b", 0, 0, 0.5], ["Zr", "2d", "1/3", "2/3", 0.8395], ["O", "3e", 0.5, 0, 0], ["O", "6i", 0.1712, 0.8288, 0.6776]], "relaxed_in": "r²SCAN+U (U = 1 eV on uranium)", "starting_structure": "a calculated one from the Alexandria database"}, "values": {"band_gap_eV": 1.78, "gap_type": "direct", "valence_top_at": "Γ", "conduction_bottom_at": "Γ", "least_direct_gap_eV": 1.78, "band_gap_with_spin_orbit_eV": null, "sizes_of_the_largest_moments_within_atomic_spheres_μB": {"U": 1.64}}, "ground_state": {"method": "r²SCAN+U", "program": "dft", "energy_above_hull_meV_per_atom": 20, "band_gap_eV": 1.05, "band_gap_with_spin_orbit_eV": 0.81, "magnetic_order": "ferromagnetic", "kind_of_order_is_decided_in_this_method": false}, "notes_on_the_results": {"notes": ["Both edges belong to the majority spin.", "HSE06 with spin–orbit coupling isn't set up here for magnets. The change that the coupling makes in r²SCAN+U would leave a gap of 1.54 eV, but what it does to this partly filled shell there needn't hold in HSE06.", "The remaining notes are on the crystal's structure and ground state.", "The magnetic order is undecided, since the lowest states are too close to rank with confidence.", "The gap depends on the order: in r²SCAN+U and on the same k-points, another state, with opposed spins and no net moment, has a gap that is 0.06 eV wider."]}, "run_times": {"this_property": ["HSE06 single point with band energies, 2 runs (15 atoms, 36 k-points, bands at 3 k-points, spin-polarised): 3.3 to 3.4 min each on 16 vCPUs (Intel Xeon).", "PBEsol+U single point, 2 runs (15 atoms, 18 k-points, spin-polarised): 18 to 22 s each on 4 vCPUs (Intel Xeon).", "PBEsol+U search for the lowest filling of the orbitals (15 atoms, 18 k-points, spin-polarised, light settings): 72 s on 4 vCPUs (Intel Xeon).", "Together these used 1.9 vCPU-hours."]}}